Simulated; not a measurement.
{"formula": "Mg2Si2AsP3", "space_group": "C2", "property": "lattice thermal conductivity", "of": {"temperature_K": 600}, "method": {"name": "the phonons' Boltzmann equation with three-phonon, four-phonon and isotope scattering, and wave-like tunnelling between branches, on forces from r²SCAN", "program": "The DFT code, phono3py 4.13 and FourPhonon 1.3, with our own scripts for the force constants", "known_error": "In our test of r²SCAN near 300 K on 44 crystals that are bonded in three dimensions, it lay typically 13% above single crystals' measured values and 50% above polycrystals', and one in ten was off by a factor of 2."}, "notes": ["As and P are ordered here on sites with like surroundings, over which a real sample may mix them at random. The conductivity is the ordered model's. Scattering by disorder is left out, so the disordered alloy's may be several times lower, above all where it mixes unlike masses.", "The conductivity is a mean over directions, for the perfect lattice as it is at 0 K, whether or not that survives to this temperature.", "The force constants were fitted to the forces in 178 randomly displaced supercells, with Born charges found by perturbation theory with r²SCAN.", "The strongest bonds set the cubic forces' share, which says little of a loosely held atom.", "The carriers' medians are weighted by the heat that each mode carries, and that of the free path needn't be the product of the other two. These medians follow whichever modes still carry the heat, so more scattering can raise them.", "Branches are counted from the lowest at each wavevector.", "The phonons' mesh has 1,210 wavevectors, and a listed mode's share of the heat is that of all its equivalent wavevectors together. The modes nearest Γ also stand for the longer waves that the mesh misses, so their shares, and those of the lowest frequencies, depend on the mesh.", "Tunnelling between branches is in the conductivity, and is left out of the shares of the heat and of the medians.", "The grains' walls are taken to scatter every phonon. The values by axis within one grain have the bulk crystal's tunnelling.", "An element's sites are numbered in the order in which the structure lists them.", "Wavevectors q are in the reciprocal axes of the conventional cell.", "The remaining notes are on the crystal's structure and ground state.", "The gap in r²SCAN is typically 20 to 30% too narrow, by our tests."], "values": {"conductivity_W_per_m_K": 8.9, "conductivity_by_axis_W_per_m_K": {"a": 8.5, "b": 8.2, "c": 9.4}, "principal_conductivities_W_per_m_K": [8.2, 8.5, 9.9], "isotopically_pure_conductivity_W_per_m_K": 9.0, "conductivity_in_100_nm_grains_W_per_m_K": 4.9, "conductivity_by_axis_within_one_100_nm_grain_W_per_m_K": {"a": 4.7, "b": 4.7, "c": 5.2}, "frequency_below_which_heat_is_carried_in_100_nm_grains_cm-1": {"50%": 82, "90%": 206}, "percent_of_heat_by_the_lowest_three_branches_in_100_nm_grains": 67, "lattice_thermal_diffusivity_mm2_per_s": 4.8, "isochoric_heat_capacity_MJ_per_m3_K": 1.85, "heat_carriers": {"median_free_path_nm": 79, "median_speed_km_per_s": 3.6, "median_lifetime_ps": 20, "percent_of_heat_capacity_that_carries_half_the_heat": 0.69}, "frequency_below_which_heat_is_carried_cm-1": {"50%": 59, "90%": 160}, "percent_of_heat_by_frequency_cm-1": {"0 to 25": 9, "25 to 50": 30, "50 to 75": 25, "75 to 100": 14, "100 to 125": 6, "125 to 150": 5, "150 to 175": 4, "175 to 200": 2, "200 to 225": 2, "over 225": 4}, "percent_of_heat_by_branch": {"1": 29, "2": 29, "3": 23, "4": 2, "5": 3, "6": 2, "7 to 24": 12}, "modes_that_carry_the_most_heat": [{"branch": 3, "at": "q = (0, 0, 1/11)", "equivalent_wavevectors": 2, "frequency_cm-1": 43, "speed_km_per_s": 7.0, "lifetime_ps": 61, "percent_of_heat": 2.5}, {"branch": 2, "at": "q = (0, 1/11, 0)", "equivalent_wavevectors": 2, "frequency_cm-1": 23, "speed_km_per_s": 4.2, "lifetime_ps": 160, "percent_of_heat": 2.2}, {"branch": 1, "at": "q = (0, 0, 1/11)", "equivalent_wavevectors": 2, "frequency_cm-1": 20, "speed_km_per_s": 4.4, "lifetime_ps": 120, "percent_of_heat": 2.0}, {"branch": 3, "at": "q = (1/5, 0, −1/11)", "equivalent_wavevectors": 2, "frequency_cm-1": 46, "speed_km_per_s": 6.9, "lifetime_ps": 44, "percent_of_heat": 1.9}, {"branch": 3, "at": "q = (1/5, 1/11, 0)", "equivalent_wavevectors": 4, "frequency_cm-1": 58, "speed_km_per_s": 6.7, "lifetime_ps": 29, "percent_of_heat": 1.9}, {"branch": 3, "at": "q = (0, 1/11, 1/11)", "equivalent_wavevectors": 4, "frequency_cm-1": 57, "speed_km_per_s": 7.0, "lifetime_ps": 26, "percent_of_heat": 1.8}, {"branch": 3, "at": "q = (0, 1/11, 0)", "equivalent_wavevectors": 2, "frequency_cm-1": 36, "speed_km_per_s": 6.7, "lifetime_ps": 52, "percent_of_heat": 1.8}, {"branch": 1, "at": "q = (1/5, 0, 0)", "equivalent_wavevectors": 2, "frequency_cm-1": 28, "speed_km_per_s": 4.3, "lifetime_ps": 110, "percent_of_heat": 1.8}], "heat_capacity_weighted_anharmonic_linewidth_percent_of_frequency": 1.5, "cubic_forces_at_classical_thermal_displacements_percent_of_harmonic": 24, "four_phonon_percent_of_heat_carrying_phonons_scattering": 12, "tunnelling_percent_of_conductivity": 2}, "structure": {"cell": {"a": 11.771, "b": 5.752, "c": 5.788, "beta": 118.86}, "sites": [["Mg", "4c", 0.129, 0, 0.8723], ["Si", "4c", 0.127, 0.512, 0.3821], ["As", "2a", 0, 0.2937, 0], ["P", "2b", 0, 0.7171, 0.5], ["P", "4c", 0.2502, 0.2594, 0.7063]], "relaxed_in": "r²SCAN", "starting_structure": "a calculated one from the Open Quantum Materials Database"}, "ground_state": {"method": "r²SCAN", "program": "dft", "energy_above_hull_meV_per_atom": 3, "magnetic_order": "none"}, "notes_on_the_results": {"notes": ["The direction of the lowest principal value lies along b.", "The conductivity would be 15% higher without four-phonon scattering, and 1% lower in the relaxation-time approximation.", "Our own correction for the longest sound waves, which phono3py's mesh samples poorly, gives 14% of the conductivity.", "Tunnelling isn't calculated again for the mean values without four-phonon scattering, with one isotope of each element and in grains, but is held at 0.20 W/(m K).", "By the fitted force constants, the lowest optical mode at Γ is 114 cm⁻¹, with 37% of its kinetic energy on As, 30% on P (19% on P2 and 11% on P1) and 25% on Mg; and the lowest mode of the waves that double the cell, at q = (1, 0, 1/2), is 70 cm⁻¹, with 56% of its kinetic energy on As, 15% on Mg, 15% on P (14% on P2) and 13% on Si.", "A separate calculation of its harmonic spectrum, by frozen waves, found no imaginary mode at its own wavevectors."]}, "run_times": {"this_property": ["Drawing of randomly displaced supercells: 2 s on 4 vCPUs (AMD EPYC).", "r²SCAN single point, 70 runs: from 7 s (40 atoms, 2×2×2 k-mesh) to 18 s (40 atoms, 12 k-points) on 16 vCPUs (AMD EPYC), summing to 13 min.", "r²SCAN single point, 112 runs: from 10 s (24 atoms, 9 k-points) to 41 s (32 atoms, 12 k-points) on 4 vCPUs (AMD EPYC), summing to 39 min.", "r²SCAN DFPT permittivity and Born charges with their ground state (8 atoms, 96 k-points, further k-points of its own for the field's response): 26 s on 16 vCPUs (AMD EPYC).", "phono3py and FourPhonon, phonon Boltzmann transport with three-phonon scattering and randomly sampled four-phonon processes, after a fit of force constants to given forces (8 atoms, 1,210 three-phonon q-points): 4.5 min on 16 vCPUs (Intel Xeon).", "Together these used 7.5 vCPU-hours."]}}